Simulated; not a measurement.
{"subject": "A step of wet etching: the Si–H bond of Si(SiH₃)₃–H, attacked in water by HO₂⁻, as an oxidant, with no further water molecules", "context": "The cluster is a free molecule that stands for one site of silicon, with no lattice to hold it. The etchant is met in the SC-1 clean. Clusters and etchants are crossed systematically, so this needn't be a workable etch, and one step's rate isn't a film's etch rate.", "cluster_smiles": "[SiH3][Si:1]([SiH3])([SiH3])[H:2]", "etchant_smiles": "[O-:3][OH:4]", "numbered_atoms": "1 is the centre, 2 leaves it, and 3 or an atom like it attacks, and parts from 4. Protons on N, O, S and halogens are free to move, so the names are of the starting forms.", "total_charge": -1, "method": {"search": "A learned potential (OrbMol-v2), with a correction for the solvent that we fitted to DFT, searched at random for the complexes, intermediates and saddles, with protons passing directly or by way of the other molecules. It kept only paths on which the named etchant breaks the named bond, though a water may bind the centre too, and which leave the cluster's other bonds whole. So an attack by another of the molecules, on another bond or on a capping group may be faster. Most of that search ran on a quicker network that we taught to copy the potential, which then refined the lowest. All structures are closed shells, so no path by way of radicals, or of the solid's own electrons and holes, was searched.", "structures_and_vibrations": "B3LYP-D4 in PySCF, in a C-PCM continuum of water with SMD's radii (but at least 2 Å for metals), then converged the lowest candidates, followed each saddle downhill to both its ends by relaxations in short steps, and gave the vibrations, by differences of its forces. Its basis is def2-SVP on H to F, and def2-TZVP on heavier atoms without the main groups' f functions, with diffuse functions on N, chalcogens and halogens. Every structure, vibration and energy here is from DFT or beyond. ", "energies": "Final energies are single points by PySCF, in the def2-TZVPD basis with density fitting, in SMD's continuum of water at 25 °C, with SMD18's radii for Br and I and at least 2 Å for each metal. Elements past Kr have def2's scalar-relativistic core potentials, and there is no other relativity, no spin–orbit coupling and no counterpoise correction. The second continuum is C-PCM, with 1.2 times the van der Waals radii (1.32 Å for H, and at least 2.4 Å for metals) and no surface tensions. The values in a vacuum are on the same structures. There most ions with two or more negative charges don't bind their last electrons, which only the basis holds in. CCSD(T) is a composite estimate of its basis limit in a vacuum, with ωB97M-V's solvation energy added: Hartree–Fock in quadruple zeta, MP2's correlation extrapolated from triple and quadruple zeta (both by PySCF), and Psi4's DLPNO-CCSD(T) less its local MP2 in triple zeta, with its normal cut-offs, but for a tight one on pairs and looser ones on triples. The bases are jun-cc-pV(n+d)Z for H, B to F and Al to Cl, cc-pwCVnZ for the d block, and aug-cc-pwCVnZ less its highest diffuse shell for the heavier p block, with core potentials from Cu on. The d block's outer cores and the heavier p block's d shells are correlated, and other cores are frozen. On 14 small reactions of ours, the local approximation was 0.014 eV (0.6% of their mean size) from canonical CCSD(T) on average, and at most 0.04 eV (3%), and bound every complex a little too weakly.", "charges_and_bond_orders": "Charges, Wiberg's bond orders (both in intrinsic atomic orbitals) and frontier levels are ωB97M-V's in SMD. Atoms are numbered by their lines in that point's own structure, and angles are in degrees.", "free_energies": "A free energy adds to each method's energy the zero-point and thermal terms of a rigid rotor and harmonic oscillator, with Grimme's free-rotor entropy for soft modes, at 1 mol/L. Each state is the lowest arrangement that was found for it, with no symmetry number or entropy of conformers, so values are for one bond. Changes of conformer and of hydrogen bonds, the moves of protons away from an intermediate's centre or within the reactants' and products' complexes, and a metal's uptake of water are all taken to be fast.", "barriers_and_rates": "The barrier is the largest rise in free energy along the path, from the separate reactants, their complex, or any intermediate that is reached before that rise's top. B3LYP-D4, with estimated thermal terms, judges which minima off the path are so reached. But where such a minimum seemed deep enough to raise the barrier, and its way in lay within about 30 kJ/mol of that top, ωB97M-V at 25 °C settles it for all methods. Every method's barrier is along the path that is lowest by ωB97M-V, which needn't be its own lowest. Rates are Eyring's, with no tunnelling or recrossing. The continuum is that of pure water at 25 °C at every temperature, which is a rough stand-in for a hot or concentrated bath, and its own entropy is counted in the energy. Bringing molecules together costs a gas's entropy here, so a barrier from the separate reactants probably grows too fast with temperature, by roughly 15 kJ/mol in 100 K, and these rates give no reliable activation energy."}, "known_errors": "These calculations missed their check against measurements, in every method. On 31 measured rates of molecules in water, ωB97M-V's barriers are 13 kJ/mol (17%) off on average, which is over a hundredfold in rate. It orders 49 of 53 clearly different pairs of molecules' rates rightly, but its differences are about as far off as the measured ones are large. Against 19 etch rates of Si, Ge and their compounds, each taken as one site's barrier, it's 27 kJ/mol (30%) off, and orders only 16 of 21 clear pairs rightly, so it doesn't predict selectivities. Its 22 activation energies are 30 kJ/mol (51%) too low on average. No molecule tested an oxidation, fluoride's attack on Si, or any bond of Si or Ge but Si–O, and nothing tested HfO₂, ZrO₂, a low-k film or any III–V compound but AlN. For Si–Si and Si–H bonds, ωB97M-V's barriers are 4 kJ/mol (5%) off on average against five etch rates of silicon, in baths with no oxidant. The continuum alone hydrates a small ion too weakly, so with few waters the separate reactants lie too high, by tens of kJ/mol where there are none, and the levels above them are too low. The barrier can still be much higher, with so little water to carry a proton or hydrate the group that leaves. In our oxidations by peroxides, ωB97M-V is on average 14 kJ/mol (about 12% of the barrier) above CCSD(T) at 100 highest saddles whose O–O is over 1.7 Å, by up to 49, but on average level with it at 292 shorter ones. So a barrier with a long O–O is probably too high, and its choice between two mechanisms with unlike O–O lengths is unreliable. The products' complex is the lowest oxidised form that was found, which may lie further steps beyond the last saddle. In our own tests, three new searches in place of the one, with an earlier and less thorough way of following them up, moved 102 barriers by 4 kJ/mol (6%) on average, 13 of them by over 10, and by at most 26. Converging and vibrating the structures again in a triple-zeta basis on every atom moved 21 smaller cases' barriers by 1.2 kJ/mol (1.4%) on average, and by at most 4. The forces leave out the grid's response. Adding it, on a finer grid, moved 34 structures' free energies by 0.3 kJ/mol on average (0.4% of a typical barrier), and by at most 3.", "separate_reactants": {"about": "The zero of every level is the cluster alone at 1 mol/L, and the etchant together with its waters at 1 mol/L, each in the continuum.", "cluster": {"centre": "Si2", "centre's_charge": -0.0, "centre's_neighbours": [{"atoms": "Si2–H8", "group": "H, which leaves", "length_ang": 1.491, "bond_order": 0.96, "charge": -0.09}, {"atoms": "Si2–Si1", "group": "SiH₃", "length_ang": 2.346, "bond_order": 1.0, "charge": 0.41, "angle_from_the_leaving_atom": 109}, {"atoms": "Si2–Si3", "group": "SiH₃", "length_ang": 2.346, "bond_order": 1.0, "charge": 0.41, "angle_from_the_leaving_atom": 109}, {"atoms": "Si2–Si4", "group": "SiH₃", "length_ang": 2.346, "bond_order": 1.0, "charge": 0.41, "angle_from_the_leaving_atom": 109}], "highest_filled_eV": -9.767, "lowest_empty_eV": 1.078}, "etchant_with_its_waters": {"molecules": "HO₂⁻", "highest_filled_eV": -8.118}}, "mechanism": "oxidation in several steps", "lowest_path_found": [{"point": "the reactants' complex", "molecules": "Si₄H₁₀ + HO₂⁻", "free_energy_at_25_C_kJ_per_mol": {"ωB97M-V": 24.6, "PBE0-D3(BJ)": 25.4, "r²SCAN-D4": 23.3, "LC-ωPBE-D3(BJ)": 26.6, "CCSD(T)": 25.8, "ωB97M-V in C-PCM": 30.0}, "energy_without_thermal_terms_by_ωB97M-V_kJ_per_mol": -11.1, "centre": "Si2", "centre's_charge": 0.0, "centre's_neighbours": [{"atoms": "Si2–H5", "group": "H, which leaves", "length_ang": 1.489, "bond_order": 0.96, "charge": -0.09}, {"atoms": "Si2–Si1", "group": "SiH₃", "length_ang": 2.345, "bond_order": 1.0, "charge": 0.41, "angle_from_the_leaving_atom": 110}, {"atoms": "Si2–Si3", "group": "SiH₃", "length_ang": 2.345, "bond_order": 1.0, "charge": 0.41, "angle_from_the_leaving_atom": 110}, {"atoms": "Si2–Si4", "group": "SiH₃", "length_ang": 2.347, "bond_order": 0.99, "charge": 0.41, "angle_from_the_leaving_atom": 109}]}, {"point": "held point 1", "what": "No lower saddle was found for this part, in which Si2–O6 forms. In its place this is the structure relaxed with Si2–O6 held apart, from which DFT falls to the bonded side when it's let go.", "force_left_on_that_bond_eV_per_ang": 0.02, "free_energy_at_25_C_kJ_per_mol": {"ωB97M-V": 22.7, "PBE0-D3(BJ)": 25.6, "r²SCAN-D4": 17.9, "LC-ωPBE-D3(BJ)": 30.8, "CCSD(T)": 27.5, "ωB97M-V in C-PCM": 5.5}, "energy_without_thermal_terms_by_ωB97M-V_kJ_per_mol": -21.3, "note": "By ωB97M-V, with the thermal terms, it lies under a neighbouring minimum, and so is no barrier from that side.", "centre": "Si2", "centre's_charge": 0.11, "centre's_neighbours": [{"atoms": "Si2–H5", "group": "H, which leaves", "length_ang": 1.495, "bond_order": 0.93, "charge": -0.13}, {"atoms": "Si2–Si1", "group": "SiH₃", "length_ang": 2.367, "bond_order": 0.94, "charge": 0.33, "angle_from_the_leaving_atom": 103}, {"atoms": "Si2–Si3", "group": "SiH₃", "length_ang": 2.332, "bond_order": 0.99, "charge": 0.42, "angle_from_the_leaving_atom": 112}, {"atoms": "Si2–Si4", "group": "SiH₃", "length_ang": 2.33, "bond_order": 0.99, "charge": 0.42, "angle_from_the_leaving_atom": 112}, {"atoms": "Si2–O6", "group": "O(O)", "length_ang": 2.519, "bond_order": 0.1, "charge": -0.69, "hydrogen_bonds_accepted": 0, "angle_from_the_leaving_atom": 78}], "other_imaginary_modes_counted_as_real_per_cm": ["25i"]}, {"point": "intermediate 1", "what": "an adduct", "molecules": "Si₄H₁₁O₂⁻", "free_energy_at_25_C_kJ_per_mol": {"ωB97M-V": -8.0, "PBE0-D3(BJ)": -7.4, "r²SCAN-D4": -16.3, "LC-ωPBE-D3(BJ)": 5.1, "CCSD(T)": -2.0, "ωB97M-V in C-PCM": -35.5}, "energy_without_thermal_terms_by_ωB97M-V_kJ_per_mol": -49.4, "centre": "Si2", "centre's_charge": 0.39, "centre's_neighbours": [{"atoms": "Si2–H5", "group": "H, which leaves", "length_ang": 1.503, "bond_order": 0.87, "charge": -0.17}, {"atoms": "Si2–Si1", "group": "SiH₃", "length_ang": 2.514, "bond_order": 0.73, "charge": 0.14, "angle_from_the_leaving_atom": 87}, {"atoms": "Si2–Si3", "group": "SiH₃", "length_ang": 2.358, "bond_order": 0.92, "charge": 0.33, "angle_from_the_leaving_atom": 126}, {"atoms": "Si2–Si4", "group": "SiH₃", "length_ang": 2.343, "bond_order": 0.96, "charge": 0.33, "angle_from_the_leaving_atom": 117}, {"atoms": "Si2–O6", "group": "O(O)", "length_ang": 1.859, "bond_order": 0.4, "charge": -0.61, "hydrogen_bonds_accepted": 0, "angle_from_the_leaving_atom": 91}]}, {"point": "saddle 1", "what": "Between the two ends of its descents, H5–O6 forms, Si2–H5 breaks and O6–O7 breaks.", "unstable_mode_per_cm": "733i", "that_mode_mostly_changes": ["H5–O6"], "free_energy_at_25_C_kJ_per_mol": {"ωB97M-V": 67.5, "PBE0-D3(BJ)": 45.3, "r²SCAN-D4": 7.5, "LC-ωPBE-D3(BJ)": 94.0, "CCSD(T)": 47.7, "ωB97M-V in C-PCM": 44.6}, "energy_without_thermal_terms_by_ωB97M-V_kJ_per_mol": 33.5, "centre": "Si2", "centre's_charge": 0.43, "centre's_neighbours": [{"atoms": "Si2–H5", "group": "H, which leaves", "length_ang": 1.61, "bond_order": 0.54, "charge": -0.08}, {"atoms": "Si2–Si1", "group": "SiH₃", "length_ang": 2.414, "bond_order": 0.84, "charge": 0.26, "angle_from_the_leaving_atom": 86}, {"atoms": "Si2–Si3", "group": "SiH₃", "length_ang": 2.351, "bond_order": 0.94, "charge": 0.33, "angle_from_the_leaving_atom": 124}, {"atoms": "Si2–Si4", "group": "SiH₃", "length_ang": 2.352, "bond_order": 0.94, "charge": 0.32, "angle_from_the_leaving_atom": 126}, {"atoms": "Si2–O6", "group": "O(O)", "length_ang": 1.755, "bond_order": 0.52, "charge": -0.64, "hydrogen_bonds_accepted": 0, "angle_from_the_leaving_atom": 58}], "other_changing_bonds": [{"atoms": "H5–O6", "length_ang": 1.643, "bond_order": 0.26}, {"atoms": "O6–O7", "length_ang": 1.769, "bond_order": 0.65}]}, {"point": "the products' complex", "molecules": "Si₄H₉O⁻ + H₂O", "free_energy_at_25_C_kJ_per_mol": {"ωB97M-V": -418.8, "PBE0-D3(BJ)": -419.3, "r²SCAN-D4": -426.7, "LC-ωPBE-D3(BJ)": -416.7, "CCSD(T)": -431.1, "ωB97M-V in C-PCM": -436.4}, "energy_without_thermal_terms_by_ωB97M-V_kJ_per_mol": -464.2, "centre": "Si2", "centre's_charge": 0.62, "centre's_neighbours": [{"atoms": "Si2–H5", "group": "H(O), which leaves", "length_ang": 3.846, "bond_order": 0, "charge": 0.39}, {"atoms": "Si2–Si1", "group": "SiH₃", "length_ang": 2.365, "bond_order": 0.91, "charge": 0.29}, {"atoms": "Si2–Si3", "group": "SiH₃", "length_ang": 2.365, "bond_order": 0.91, "charge": 0.3}, {"atoms": "Si2–Si4", "group": "SiH₃", "length_ang": 2.367, "bond_order": 0.91, "charge": 0.28}, {"atoms": "Si2–O6", "group": "O", "length_ang": 1.607, "bond_order": 0.96, "charge": -1.14, "hydrogen_bonds_accepted": 1}]}], "barrier": {"at_25_C_kJ_per_mol": {"ωB97M-V": 75.5, "PBE0-D3(BJ)": 52.8, "r²SCAN-D4": 23.8, "LC-ωPBE-D3(BJ)": 94.0, "CCSD(T)": 49.6, "ωB97M-V in C-PCM": 80.1}, "range_over_the_methods_kJ_per_mol": 70.2, "that_range_as_percent_of_ωB97M-V's_barrier": 93, "by_ωB97M-V_it_runs": "from intermediate 1 to saddle 1", "its_parts_by_ωB97M-V_kJ_per_mol": {"energy_in_a_vacuum": 95.8, "the_continuum": -12.9, "zero_point_energy": -7.7, "thermal_enthalpy": -0.4, "minus_T_times_entropy": 0.8}, "the_same_rise_by_the_structures'_B3LYP-D4_kJ_per_mol": 42.9}, "rates": [{"celsius": 25, "barrier_by_ωB97M-V_kJ_per_mol": 75.5, "log10_of_the_rate_per_second_with_1_mol_per_L_of_etchant": {"ωB97M-V": -0.4, "PBE0-D3(BJ)": 3.5, "r²SCAN-D4": 8.6, "LC-ωPBE-D3(BJ)": -3.7, "CCSD(T)": 4.1, "ωB97M-V in C-PCM": -1.2}, "log10_of_the_dilute_rate_constant_from_the_separate_reactants_by_ωB97M-V_L_per_mol_s": 1.0}, {"celsius": 80, "barrier_by_ωB97M-V_kJ_per_mol": 75.8, "log10_of_the_rate_per_second_with_1_mol_per_L_of_etchant": {"ωB97M-V": 1.7, "PBE0-D3(BJ)": 5.0, "r²SCAN-D4": 8.5, "LC-ωPBE-D3(BJ)": -2.1, "CCSD(T)": 4.8, "ωB97M-V in C-PCM": 1.0}}], "net_reaction": {"about": "That bond's reaction with the neutral reagent, between separate molecules in the continuum with no explicit water, each at 1 mol/L but for water, which is pure. The path's own products may differ from these, as by taking up water. Against eight measured equilibria, ωB97M-V's net reactions are 28 kJ/mol (109%) too favourable for the four in which HF replaces a borate's OH, and 6 (47%) off on average for the rest.", "smiles": "OO + [SiH3][SiH]([SiH3])[SiH3] >> O + O[Si]([SiH3])([SiH3])[SiH3]", "free_energy_at_25_C_kJ_per_mol": {"ωB97M-V": -391.8, "PBE0-D3(BJ)": -385.7, "r²SCAN-D4": -387.7, "LC-ωPBE-D3(BJ)": -392.3, "CCSD(T)": -401.8, "ωB97M-V in C-PCM": -389.2}, "energy_without_thermal_terms_by_ωB97M-V_kJ_per_mol": -408.0}, "other_saddles_or_held_points": {"about": "These are the structures' own B3LYP-D4 energies, with no thermal terms, above the reactants' complex. None is on the paths above.", "list": [{"between": ["intermediate 1", "a side reaction's product"], "is_a_saddle": true, "energy_kJ_per_mol": -2.4, "changing_bonds_ang": ["Si–O 2.60", "Si–O 2.68"]}]}, "starts_in_the_search": 14961, "doubts": ["Some of these results are doubtful; see the notes after them."], "series": ["Si–H, with H or SiH₃ on the centre, in which what changes is the number of SiH₃ groups on the centre", "Si–H, with OH or SiH₃ on the centre, in which what changes is the number of SiH₃ groups on the centre", "Si–H, with F or SiH₃ on the centre, in which what changes is the number of SiH₃ groups on the centre", "Si–H, with SiH₃ or GeH₃ on the centre, in which what changes is the number of GeH₃ groups on the centre", "M–H with three M′H₃ groups, in which what changes is the elements M and M′", "Si–H, with SiH₃ or OSiH₃ on the centre, in which what changes is the number of OSiH₃ groups on the centre", "Si(SiH₃)₃–H with each etchant"], "structures_ang": {"the separate cluster": ["Si -0.854 -2.035 -0.219", "Si -0.554 0.232 0.304", "Si -0.176 1.452 -1.663", "Si 1.281 0.477 1.745", "H 0.366 -2.557 -0.890", "H -1.093 -2.835 1.012", "H -2.010 -2.222 -1.136", "H -1.780 0.748 0.977", "H 1.048 0.942 -2.337", "H 0.017 2.896 -1.365", "H -1.322 1.314 -2.602", "H 1.491 1.907 2.096", "H 1.077 -0.292 3.001", "H 2.510 -0.028 1.078"], "the reactants' complex": ["Si -1.015 -1.783 -0.115", "Si 0.630 -0.192 0.396", "Si -0.130 1.955 -0.167", "Si 1.069 -0.260 2.700", "H 1.882 -0.499 -0.350", "O -0.653 0.130 -3.890", "O 0.771 -0.136 -3.568", "H -2.256 -1.461 0.641", "H -1.337 -1.790 -1.565", "H -0.570 -3.146 0.280", "H -0.669 2.001 -1.553", "H -1.221 2.348 0.762", "H 0.966 2.954 -0.057", "H 2.077 0.765 3.083", "H -0.183 0.011 3.454", "H 1.582 -1.596 3.105", "H -0.942 0.698 -3.157"], "held point 1": ["Si -1.525 -2.070 -0.083", "Si -0.317 -0.037 -0.182", "Si 1.713 -0.502 -1.232", "Si -0.119 0.770 1.995", "H -1.199 0.829 -1.024", "O 0.999 2.110 -0.257", "O 0.164 3.095 -0.962", "H -0.788 -3.087 0.726", "H -2.873 -1.932 0.546", "H -1.750 -2.690 -1.424", "H 1.816 0.190 -2.544", "H 2.877 -0.120 -0.391", "H 1.875 -1.963 -1.517", "H -0.736 -0.155 2.999", "H 1.301 0.921 2.408", "H -0.820 2.071 2.156", "H -0.619 2.570 -1.212"], "intermediate 1": ["Si -1.109 -1.891 -0.153", "Si -0.138 0.420 -0.347", "Si 1.864 -0.531 -1.153", "Si -0.326 0.661 1.976", "H -1.340 0.769 -1.180", "O 0.623 2.075 -0.714", "O -0.303 3.180 -0.443", "H -0.508 -2.881 0.808", "H -2.560 -1.862 0.246", "H -1.133 -2.657 -1.449", "H 1.618 -1.197 -2.466", "H 3.053 0.350 -1.350", "H 2.283 -1.610 -0.211", "H -1.722 0.428 2.450", "H 0.516 -0.373 2.647", "H 0.095 1.979 2.541", "H -0.912 3.141 -1.202"], "saddle 1": ["Si 0.106 2.359 -0.292", "Si 0.228 0.082 0.501", "Si -2.084 -0.336 0.465", "Si 1.225 -0.813 -1.432", "H 1.015 0.691 1.768", "O 0.829 -0.942 1.793", "O 0.541 -2.683 1.668", "H 1.467 2.962 -0.445", "H -0.581 2.565 -1.607", "H -0.609 3.240 0.683", "H -2.655 0.056 -0.856", "H -2.467 -1.757 0.708", "H -2.792 0.478 1.496", "H 2.581 -0.233 -1.658", "H 0.407 -0.467 -2.630", "H 1.394 -2.295 -1.425", "H 1.395 -2.905 1.264"], "the products' complex": ["Si -1.499 -0.445 1.841", "Si 0.104 0.353 0.295", "Si 2.190 -0.210 1.257", "Si -0.099 -1.108 -1.556", "H -1.533 2.112 -2.709", "O -0.057 1.907 -0.078", "O -0.644 2.467 -2.561", "H -2.894 -0.303 1.329", "H -1.446 0.289 3.139", "H -1.293 -1.890 2.150", "H 2.441 0.524 2.531", "H 3.333 0.105 0.351", "H 2.271 -1.667 1.572", "H 0.936 -0.857 -2.601", "H 0.049 -2.532 -1.134", "H -1.425 -0.993 -2.231", "H -0.435 2.246 -1.595"]}, "notes_on_the_results": {"doubts": ["The structures' own method gives a barrier 33 kJ/mol lower, so ωB97M-V's own saddle may lie elsewhere."]}, "run_times": ["search by a learned potential (OrbMol-v2) plus a model of solvation, 3 runs (14 to 17 atoms): 21 to 1,055 s each on 16 vCPUs (AMD EPYC, Intel Xeon).", "convergence of saddles, with the descents to their ends, by B3LYP-D4 in C-PCM water, in PySCF, 7 runs (17 atoms): 40 to 1,574 s each on 8 vCPUs (AMD EPYC, Intel Xeon).", "relaxation of the lowest candidates by B3LYP-D4 in C-PCM water, in PySCF, 4 runs (17 atoms): 42 to 355 s each on 8 vCPUs (AMD EPYC).", "vibrations by B3LYP-D4 in C-PCM water, in PySCF, 7 runs (14 to 17 atoms): 98 to 204 s each on 16 vCPUs (AMD EPYC, Intel Xeon).", "relaxation of the lowest candidates by B3LYP-D4 in C-PCM water, in PySCF, 5 runs (3 to 15 atoms): 15 to 36 s each on 4 vCPUs (AMD EPYC).", "search by a learned potential (OrbMol-v2) plus a model of solvation, 3 runs (3 to 4 atoms): 10 to 60 s each on 4 vCPUs (AMD EPYC).", "vibrations by B3LYP-D4 in C-PCM water, in PySCF, 3 runs (3 to 4 atoms): 7 to 13 s each on 4 vCPUs (AMD EPYC).", "def2-TZVPD single points in PySCF, in four functionals in SMD water, and in ωB97M-V also in C-PCM and a vacuum, 10 runs (3 to 17 atoms): 17 to 358 s each on 4 vCPUs (AMD EPYC, Intel Xeon)."]}